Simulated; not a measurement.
{"formula": "Na2ZnSn2S6", "space_group": "Fdd2", "property": "relaxed structure and ground state", "method": {"name": "vdW-DF3-opt2", "program": "VASP 6.6.1", "in_general": "The crystal is relaxed with density functional theory in VASP, a plane-wave PAW code, using vdW-DF3-opt2, a nonlocal van der Waals functional, with spin. DFT starts from a learned potential's guess (PET-MAD or PET-OMat) where that lies near the starting structure, and from the starting structure too where the guess goes far. A few collinear magnetic orders are tried wherever a moment survives, and the relaxation keeps the starting symmetry unless such an order lowers it. All this is at 0 K, for perfectly ordered crystals, without zero-point energy, spin–orbit coupling or a Hubbard U. VASP gives the energies, forces and stresses, and our own optimiser moves the atoms and the cell, with the stress corrected for the finite cutoff."}, "values": {"volume_Å3_per_atom": 25.19, "density_g_per_cm3": 3.24, "formation_energy_eV_per_atom": -0.738, "band_gap_eV": 1.6, "least_direct_gap_eV": 1.6, "magnetic_order": "none"}, "structure": {"cell": {"a": 13.029, "b": 23.512, "c": 7.235}, "sites": [["Na", "16b", 0.0802, 0.2018, 0], ["Zn", "8a", 0, 0, 0.2331], ["Sn", "16b", 0.1222, 0.1109, 0.5113], ["S", "16b", 0.0353, 0.4203, 0.5495], ["S", "16b", 0.0557, 0.3625, 0.0767], ["S", "16b", 0.1036, 0.2641, 0.6691]], "relaxed_in": "vdW-DF3-opt2", "starting_structure": "a measured one from the Crystallography Open Database", "before_relaxation": {"space_group": "Fdd2", "cell": {"a": 12.951, "b": 23.58, "c": 7.285}, "sites": [["Na", "16b", 0.0803, 0.2028, 0], ["Zn", "8a", 0, 0, 0.2381], ["Sn", "16b", 0.1234, 0.1115, 0.511], ["S", "16b", 0.0374, 0.4209, 0.5546], ["S", "16b", 0.0545, 0.364, 0.0696], ["S", "16b", 0.1035, 0.266, 0.6728]]}}, "measured": ["Measured at an unlisted temperature: a = 12.951 Å, b = 23.580 Å and c = 7.285 Å (Yohannan and Vidyasagar, Journal of Solid State Chemistry, 2016; COD 1561496). The relaxed volume is 0.4% smaller. In the measured cell, the relaxed fractional coordinates put every atom within 0.07 Å of its measured place."], "notes_on_the_results": {"notes": ["Relaxed Na₂ZnSn₂S₆: space group Fdd2, 22 atoms in the primitive cell, 25.19 Å³ per atom, 3.24 g/cm³", "Neighbours: Na has 5 S (4 at 2.81 to 2.88 and 1 at 3.26 Å) [2 more S at 3.83 to 3.85 Å]. Zn has 4 S (2 at 2.34 and 2 at 2.36 Å) [ZnS₄ tetrahedron]. Sn has 4 S at 2.39 to 2.47 Å [SnS₄ tetrahedron, angles 100 to 117°]. S1 has 1 Zn at 2.34 Å, 1 Sn at 2.40 Å (Zn–S–Sn 102°) and 2 Na at 2.88 and 3.26 Å. S2 has 2 Sn at 2.45 and 2.47 Å (101° apart) and 1 Na at 2.86 Å. S3 has 1 Zn at 2.36 Å, 1 Sn at 2.39 Å (Zn–S–Sn 101°) and 2 Na at 2.81 and 2.82 Å. The shortest Na–Sn distance is 3.62 Å, Zn–Sn 3.66 Å and Sn–Sn 3.78 Å.", "Formation energy: −0.738 eV per atom, from bcc Na (space group Im-3m), hcp Zn (space group P6_3/mmc), white Sn (space group I4_1/amd; vdW-DF3-opt2 puts this form 13 meV per atom lower than grey Sn) and orthorhombic S₈ (space group Fddd).", "Magnetism: no moments survive from a start with parallel spins.", "Band gap (vdW-DF3-opt2): 1.60 eV, direct, at Γ."]}, "run_times": {"this_calculation": ["VASP, vdW-DF3-opt2 single point, 2 runs (22 atoms): 79 s (12 k-points, spin-polarised, light settings) and 5.1 min (48 k-points) on 32 vCPUs (AMD EPYC).", "The learned potential PET-OMat, finite-difference Hessian to precondition DFT's relaxation (22 atoms): 12 s on 4 vCPUs (AMD EPYC).", "VASP, vdW-DF3-opt2 relaxation (22 atoms, 12 k-points, 4 steps): 4.1 min on 32 vCPUs (AMD EPYC).", "VASP, vdW-DF3-opt2 single point with band energies (22 atoms, 20 k-points, bands at 42 k-points): 20 min on 32 vCPUs (AMD EPYC).", "Together these used 16 vCPU-hours."]}}